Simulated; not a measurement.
{"property": "capture of carriers at a defect's level", "host": "bixbyite In₂O₃", "formula": "In2O3", "space_group": "Ia-3", "defect": "Rh on a site of In", "symbol": "Rh_In", "level": "(+2/+1)", "lies_on": "site 1 of In's 2 kinds (6 O at a mean 2.18 Å in the crystal)", "series": ["Capture at the levels of Rh_In in bixbyite In₂O₃", "Capture at the (+2/+1) level of Rh_In in bixbyite In₂O₃, alone and with a neighbouring defect", "Capture at the (+2/+1) level of defects on a site of In in bixbyite In₂O₃", "Capture at the (+2/+1) level of Rh on a cation's site, in several hosts"], "method": "Every value is calculated by DFT, and not measured, in our plane-wave PAW DFT code. Each is under its method's name: the screened hybrid HSE06; DD-r²SCAN, which is r²SCAN with a share of 1/ε∞ = 0.232 of unscreened exact exchange; the middle-range hybrid HISS; or plain r²SCAN, whose gap is too narrow. The cell has 160 sites, on r²SCAN's lattice, with one mean-value k-point and smooth cutoffs centred on 510 eV (HSE06 and HISS) and 540 eV (DD-r²SCAN and r²SCAN). Each charge's start came from a search of many sites, shapes and spins in r²SCAN and HSE06. HSE06 relaxed those starts. To find two states that a downhill path joins, one charge's structure is then given the other charge and relaxed. Each method relaxed both states at those spins, and followed each along the line through the minima, with closed shells kept unpolarised. Lower electronic states were searched for at both minima's structures, and not at the other points. The points take a looser SCF tolerance than the default, which moved a test's energy by under 0.2 meV. Where the carrier leaves its orbital on the defect, the difference of the two curves is extended as a straight line. Levels have Kumagai and Oba's correction (Phys. Rev. B 89, 195205), and count from that method's own band edges. The ions beyond the cell are added, as a second vibration that a point charge displaces, to the relaxation energies, Huang–Rhys factors, light, barriers and cross-sections. Cross-sections follow Alkauskas, Yan and Van de Walle (Phys. Rev. B 90, 075202), on each method's anharmonic curves. All take HSE06's electron–phonon coupling with the bands within 26 meV of the edge, uncorrected for the cell's charge, and a point charge's Sommerfeld factor at HSE06's harmonic mean mass. That analysis is by our own code. There is no spin–orbit coupling, dispersion term, vibrational entropy or narrowing of the gap by vibrations.", "lab_check": {"result": "This kind missed most of the marks that were set before it was compared with measurements. Only its levels passed. The figures are HSE06's, mostly for Si, Ge and GaN, and no gate oxide or silicon nitride was checked.", "levels": "Passed in HSE06 and DD-r²SCAN, and missed in the other two. 55 of 57 were found, and missed by 0.13 eV on average (10% of the gap), and by up to 0.67. DD-r²SCAN's missed by 0.13, HISS's by 0.18 and r²SCAN's by 0.28. Differences within a host missed by 0.14 eV, which is 90% of their mean size, though those over 0.2 eV had the right sign in 93% of pairs. The only three in oxides (Ga₂O₃ and ZnO) were all about 0.4 eV too shallow (34 to 71% of their depth). HSE06's gaps of GaN and AlN are 8% too narrow, and the other hybrids' 5 to 16% too wide. Oxides' gaps may be further off.", "relaxation_energies": "Missed. 20 were too large by 0.17 eV on average (53% of the measured mean), as an offset and not a factor, and the other hybrids' were larger still. In GaN about 0.07 eV of that comes from how the measured ones are defined. Changes within a host were good to 28%, and those over 0.1 eV had the right sign in 96% of pairs. Ten phonon energies were 37% too low, largely as they leave out the ions beyond the cell.", "light": "Missed. All 16 energies were too low, by 0.45 eV on average (17%; DD-r²SCAN's missed by 12% and HISS's by 11%) and by up to 1.3 in ZnO, though changes over 0.2 eV within a host all had the right sign. Ten widths in GaN were within 11% on average, but their order was unreliable.", "cross_sections": "Missed badly. 30 of 44 got a value. The 16 that release under three times their relaxation energy were off by a median factor of 10, and by up to 10⁵. The other 14 were off by a median factor of about 6,000, and by up to 10¹⁰ or more, nearly all too low, as were all 7 at attractive centres.", "barriers": "Missed. The cross-sections' own had a value for only 11, which missed by 0.02 eV on average, or as much as their size. Of the 16 classical barriers on the curves, 8 were under 0.1 eV, and the rest were 0.12 to 2.3 eV. So a high barrier or a small cross-section here doesn't show that the real capture is slow."}, "known_error": "A random sample, of 69 levels of 25 defects, was repeated in HSE06 in a cell about twice as large, at one k-point. In gaps over 2 eV the levels moved by 0.3% of the gap on average, the relaxation energies by 1.5% of their mean and the barriers by 5% of theirs. In narrower gaps those were 1.3%, 7% and 27%, the last mostly in a few cases. Cross-sections typically moved under twofold, but at worst by over 10⁵ (in Ge). By the later, fuller set of those repeats, about one in nine distances between the minima, and one in seven Huang–Rhys factors, moved by 10% or more. Searching 26 crossings in all coordinates changed their barriers by about 20% of their mean, and lowered 5 by over 0.1 eV. In a small cell, VASP's HSE06 repeated 172 sums of the two relaxation energies to 0.3% of their mean in the wider gaps, and to 0.5% in the narrower. In one more it ended in another electronic state, and was 55% higher. A barrier that rests on an extended curve is rough. Searching 47 defects again, with three times the random moves, found a state that was over 0.1 eV lower at 5 of their 154 stable charges (3%), all in oxides.", "definitions": "Q is the mass-weighted distance along the straight line from the higher charge's minimum (x = 0) to the lower's (x = 1). A charge's relaxation energy is its energy at the other's structure above its own minimum. Its phonon energy is from the cell's curvature along Q about that minimum, and its Huang–Rhys factor counts the phonons in its relaxation. A barrier on the curves is the least classical energy at which the two states meet, with the carrier at its band's edge. Tunnelling or a crossing off the line can make a real activation energy far lower, and a repulsive centre's field adds to it. Marcus's is (released − λ)²/4λ, for the mean relaxation energy λ, where the two are within twofold. A capture is inverted if it releases more than the final charge's relaxation energy. Light's energies are vertical ones, between the level and that band's edge. They're given where they lie in the gap and both charges keep the carrier on the defect, and don't show that it glows. A width is at half height, for a Gaussian. It takes one vibration along the line for all those in the cell, and so is narrower than they would give wherever soft and stiff ones both take part. A cross-section is for direct capture by many phonons alone, into one final structure, and is the coefficient over √(3kT/m), with the density-of-states mass. It leaves out capture through excited or hydrogen-like states, other vibrations, Auger capture and light, so a real one can be far larger. The carrier is taken to be in its band, though many oxides trap holes by themselves. A host's atom between the sites, with an empty site beside it, has sometimes just swung aside by about 1 Å, with its bonds whole. A small v is a vacancy.", "notes_with_values_in_HSE06_unless_they_name_another_method": ["In this host HSE06 traps a hole with no defect, about 0.12 eV from its band's edge. So a defect binds one only by as much as its level is deeper than that.", "Some of these results are doubtful; see the notes after them."], "band_gap_eV": {"HSE06": 2.6, "DD-r²SCAN": 3.52, "HISS": 3.55, "r²SCAN": 1.67}, "level_above_valence_band_eV": {"HSE06": 0.46, "DD-r²SCAN": 0.84, "HISS": 0.6, "r²SCAN": 0.14}, "distance_between_the_minima_u½Å": {"HSE06": 1.97, "DD-r²SCAN": 2.01, "HISS": 2.15, "r²SCAN": 1.4}, "longest_move_of_an_atom_Å": {"HSE06": 0.16, "DD-r²SCAN": 0.17, "HISS": 0.18, "r²SCAN": 0.1}, "part_of_each_relaxation_energy_from_ions_beyond_the_cell_eV": 0.22, "states": [{"charge": 2, "net_spin_μB": 2, "structure_in_HSE06": "One Rh lies on a 6-fold site of In, with 6 O at 1.87 to 2.03 Å.", "relaxation_energy_eV": {"HSE06": 0.68, "DD-r²SCAN": 0.73, "HISS": 0.82, "r²SCAN": 0.46}, "phonon_energy_meV": {"HSE06": 34, "DD-r²SCAN": 35, "HISS": 36, "r²SCAN": 35}, "Huang_Rhys_factor": {"HSE06": 16.0, "DD-r²SCAN": 17.0, "HISS": 20.0, "r²SCAN": 10.0}}, {"charge": 1, "net_spin_μB": 1, "structure_in_HSE06": "One Rh lies on a 6-fold site of In, with 6 O at 1.99 to 2.05 Å.", "relaxation_energy_eV": {"HSE06": 0.84, "DD-r²SCAN": 0.9, "HISS": 1.01, "r²SCAN": 0.57}, "phonon_energy_meV": {"HSE06": 36, "DD-r²SCAN": 37, "HISS": 37, "r²SCAN": 38}, "Huang_Rhys_factor": {"HSE06": 20.0, "DD-r²SCAN": 21.0, "HISS": 24.0, "r²SCAN": 12.0}}], "electron_capture": {"reaction": "Rh_In(+2) + e⁻ → Rh_In(+1)", "centre": "attractive", "energy_released_eV": {"HSE06": 2.14, "DD-r²SCAN": 2.68, "HISS": 2.95, "r²SCAN": 1.53}, "barrier_rests_on_an_extended_curve_in": "HSE06, HISS and r²SCAN", "Marcus's_barrier_eV": {"HSE06": 0.63, "DD-r²SCAN": 1.07, "HISS": 1.14, "r²SCAN": 0.5}, "emitted_light_eV": {"HSE06": 1.3, "DD-r²SCAN": 1.78, "HISS": 1.94, "r²SCAN": 0.96}, "its_width_at_0_K_eV": {"HSE06": 0.47, "DD-r²SCAN": 0.49, "HISS": 0.51, "r²SCAN": 0.41}, "absorbed_light_that_frees_the_carrier_eV": {"DD-r²SCAN": 3.41}, "doubts_on_the_cross_section": "An attractive centre often captures much faster through its hydrogen-like states.", "direct_multiphonon_cross_section_at_300_K_cm²": {"HSE06": 4.8e-20, "DD-r²SCAN": 5.1e-23, "HISS": 7.3e-24, "r²SCAN": 7.7e-19}, "its_range_among_the_hybrids_in_decades": 3.8, "in_HSE06": {"coupling_eV_per_u½Å": 0.012, "coupling_taken_at": "Rh_In(+2)", "Sommerfeld_factor_at_300_K": 14.0, "coefficient_at_300_K_cm³_per_s": 1.2e-12, "cross_section_cm²": {"150 K": 7.9e-21, "450 K": 2.8e-19}, "its_activation_energy_near_300_K_eV": 0.1}}, "hole_capture": {"reaction": "Rh_In(+1) + h⁺ → Rh_In(+2)", "centre": "repulsive", "energy_released_eV": {"HSE06": 0.46, "DD-r²SCAN": 0.84, "HISS": 0.6, "r²SCAN": 0.14}, "barrier_rests_on_an_extended_curve_in": "HSE06, DD-r²SCAN and HISS", "barrier_on_the_curves_eV": {"HSE06": 0.02, "DD-r²SCAN": 0.0, "HISS": 0.02, "r²SCAN": 0.07}, "Marcus's_barrier_eV": {"HSE06": 0.03, "DD-r²SCAN": 0.0, "HISS": 0.03, "r²SCAN": 0.07}, "emitted_light_eV": {"DD-r²SCAN": 0.11}, "absorbed_light_that_frees_the_carrier_eV": {"HSE06": 1.3, "DD-r²SCAN": 1.74, "HISS": 1.6, "r²SCAN": 0.71}, "doubts_on_the_cross_section": "A point charge overstates the repulsion of so heavy or weakly screened a carrier.", "direct_multiphonon_cross_section_at_300_K_cm²": {"HSE06": 1e-21, "DD-r²SCAN": 2.6e-21, "HISS": 1.2e-21, "r²SCAN": 1e-22}, "its_range_among_the_hybrids_in_decades": 0.4, "in_HSE06": {"coupling_eV_per_u½Å": 0.0053, "coupling_taken_at": "Rh_In(+2)", "Sommerfeld_factor_at_300_K": 3.1e-06, "coefficient_at_300_K_cm³_per_s": 5.3e-15, "cross_section_cm²": {"150 K": 2.2e-23, "450 K": 6e-21}, "its_activation_energy_near_300_K_eV": 0.12}}, "agreement_between_methods": {"the_level_lies": {"in the gap's lower half": "HSE06, DD-r²SCAN, HISS and r²SCAN"}, "the_lower_barrier_on_the_curves_is": {"the hole's": "HSE06, DD-r²SCAN, HISS and r²SCAN"}, "the_electron's_capture_is": {"inverted": "HSE06, DD-r²SCAN, HISS and r²SCAN"}, "the_hole's_capture_is": {"not inverted": "HSE06, HISS and r²SCAN", "inverted": "DD-r²SCAN"}, "range_of_λ_among_the_hybrids_as_percent_of_its_mean": 19}, "atoms_in_HSE06": {"orbital_that_takes_the_carrier": "By Löwdin's projections at x = 0.5 and one k-point, which can make like atoms differ, it has 57% on Rh1 (mostly d), 9% on O1 (mostly p) and 9% on O2 (mostly p), and 1% on the half of the atoms that is furthest from the defect.", "bonds_and_near_distances_that_change_most_Å_from_+2_to_+1": ["O1–In4 2.451 → 2.269", "In3–O2 2.447 → 2.269", "O1–Rh1 1.869 → 1.990", "O2–Rh1 1.871 → 1.991", "O1–In2 2.399 → 2.287", "In1–O2 2.397 → 2.287"], "columns": "atom | place at x = 0, in Å from the defect's middle | move to x = 1, in Å | moments at x = 0 and 1, in μB | Bader charges likewise", "nearest_atoms": ["Rh1 | 0.00 0.00 0.00 | 0.00 0.00 0.00 | 1.17 0.75 | 1.91 1.73", "O1 | 1.21 -0.69 1.25 | 0.04 -0.14 0.06 | 0.30 0.06 | -1.05 -1.17", "O2 | -1.21 0.70 -1.25 | -0.03 0.14 -0.06 | 0.30 0.06 | -1.05 -1.17", "O3 | 1.31 1.27 -0.86 | 0.02 0.02 -0.02 | 0.01 -0.01 | -1.17 -1.19", "O4 | -1.31 -1.27 0.86 | -0.02 -0.02 0.02 | 0.01 -0.01 | -1.17 -1.19", "O5 | -0.88 1.31 1.28 | 0.02 -0.03 0.00 | -0.01 0.03 | -1.17 -1.18", "O6 | 0.88 -1.31 -1.28 | -0.02 0.03 0.00 | -0.01 0.03 | -1.17 -1.18", "In1 | -2.55 2.19 0.06 | 0.02 -0.02 -0.03 | 0.01 0.01 | 1.97 1.97", "In2 | 2.55 -2.19 -0.06 | -0.02 0.02 0.04 | 0.01 0.01 | 1.97 1.97", "In3 | 0.04 2.58 -2.20 | -0.04 -0.04 0.02 | 0.01 0.00 | 1.97 1.97", "In4 | -0.04 -2.58 2.20 | 0.04 0.05 -0.02 | 0.01 0.00 | 1.97 1.97", "O7 | 1.40 -3.61 0.98 | 0.02 -0.07 -0.01 | 0.03 0.01 | -1.29 -1.30"]}, "curves_in_HSE06": {"columns": "x | Q in u½Å | the cell's energy in eV above its own minimum, of Rh_In(+2) | of Rh_In(+1). Brackets mark a point that the curve leaves out, as one charge's electrons are changing their state there or before it, and a dash one that wasn't obtained.", "points": ["-1.92 | -3.79 | 2.621 | –", "-1.46 | -2.87 | 1.422 | –", "-1.00 | -1.96 | 0.625 | (2.581)", "-0.52 | -1.03 | 0.161 | 1.467", "0.00 | 0.00 | 0.000 | 0.618", "0.25 | 0.49 | 0.032 | 0.345", "0.50 | 0.99 | 0.125 | 0.153", "0.75 | 1.48 | 0.270 | 0.038", "1.00 | 1.97 | (0.453) | 0.000", "1.48 | 2.92 | (0.808) | 0.137", "2.02 | 3.97 | – | 0.606", "2.51 | 4.95 | – | 1.450", "2.97 | 5.85 | – | 2.622"]}, "host_crystal": {"primitive_cell_Å": ["5.0785 5.0785 5.0785", "5.0785 -5.0785 -5.0785", "-5.0785 5.0785 -5.0785"], "supercell_matrix": [[-1, 1, 0], [-1, -1, -2], [-1, -2, -1]], "nearest_image_Å": 14.4, "means_over_directions_in_r²SCAN": {"optical_permittivity": 4.31, "static_permittivity": 10.5, "mean_longitudinal_optical_phonon_meV": 70}, "masses_of_one_band_and_valley_in_HSE06": {"electron": {"density_of_states": 0.22, "harmonic_mean": 0.22}, "hole": {"density_of_states": 5.0, "harmonic_mean": 4.4}}}, "notes_on_the_results": {"notes_with_values_in_HSE06_unless_they_name_another_method": ["In HSE06, DD-r²SCAN, HISS and r²SCAN the carrier changes its orbital on the defect between the minima. The curves keep to one orbital, so barriers beyond that change are less sure.", "With no defect, this host traps two holes in HSE06 as an O–O bond, and this level is little deeper than that, if at all. "]}, "run_times": ["HSE06 relaxation and search for lower electronic states in our DFT code, 3 runs (160 atoms): 35 to 60 s each on one H100.", "HSE06 in our DFT code: both charges' relaxations, the points of both curves, and the searches for lower electronic states (160 atoms): 401 s on one H100.", "HSE06 relaxation of the perfect supercell, and band edges in the primitive cell, in our DFT code (160 atoms): 18 s on one H200.", "HSE06 electron–phonon couplings with the band edges in our DFT code (160 atoms): 341 s on one H100.", "DD-r²SCAN in our DFT code: both charges' relaxations, the points of both curves, and the searches for lower electronic states (160 atoms): 519 s on one H100.", "DD-r²SCAN relaxation of the perfect supercell, and band edges in the primitive cell, in our DFT code (160 atoms): 17 s on one H100.", "HISS in our DFT code: both charges' relaxations, the points of both curves, and the searches for lower electronic states (160 atoms): 535 s on one H100.", "HISS relaxation of the perfect supercell, and band edges in the primitive cell, in our DFT code (160 atoms): 38 s on one H200.", "r²SCAN in our DFT code: both charges' relaxations, the points of both curves, and the searches for lower electronic states (160 atoms): 1,813 s on 32 vCPUs (AMD EPYC 9755).", "r²SCAN relaxation of the perfect supercell, and band edges in the primitive cell, in our DFT code (160 atoms): 28 s on 32 vCPUs (AMD EPYC)."]}